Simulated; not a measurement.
{"formula": "Ti2VMo", "space_group": "Fm-3m", "property": "Bader charges", "method": {"name": "r²SCAN, with Bader's analysis of the density", "program": "our DFT code", "known_error": "In our tests on over 100 crystals, our DFT code's and VASP's mean charges of an element differed by 0.01 e in the median, and by about 0.3 e at most, in perchlorates, where our DFT code's match a calculation with all the electrons."}, "notes": ["A Bader charge is not an oxidation state: in a salt it's usually smaller, and in an alloy it also counts how the atoms share the space.", "Our own script averages the atoms' charges, and gives any maximum of the density on a bond between two like atoms of a non-metal or metalloid to those atoms.", "Electrons between the atoms, as in an electride, count as an atom's unless the density has a maximum there.", "The remaining notes are on the crystal's structure and ground state.", "r²SCAN can give a metal moments that are too large, or that the real one lacks, and can choose the wrong order."], "values": {"mean_charges_e": {"Ti": 0.96, "V": -0.06, "Mo": -1.87}, "mean_basin_volumes_Å3": {"Ti": 11.5, "V": 15.6, "Mo": 25.0}}, "structure": {"cell": {"a": 6.334}, "sites": [["Ti", "8c", 0.25, 0.25, 0.25], ["V", "4a", 0, 0, 0], ["Mo", "4b", 0.5, 0.5, 0.5]], "relaxed_in": "r²SCAN", "starting_structure": "a calculated one from the Alexandria database"}, "ground_state": {"method": "r²SCAN", "program": "our DFT code", "energy_above_hull_meV_per_atom": 25, "magnetic_order": "ferromagnetic"}, "run_times": {"this_property": ["Our DFT code, r²SCAN single point with Bader charges (4 atoms, 15×15×15 k-mesh, spin-polarised): 39 s on 4 vCPUs (Intel Xeon)."]}}